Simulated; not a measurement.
{"formula": "Y3IrGa5", "space_group": "P-62m", "property": "optical response and colour of a metal", "method": {"name": "r²SCAN", "program": "dft", "known_error": "In our tests on 21 metals, its reflectance near 633 nm missed the measured one by 4 percentage points in the median, but by 19 to 28 in copper, TiN and AuAl₂, and in an earlier test by 38 in VN."}, "notes": ["The spectrum is that of independent particles, without local fields or spin–orbit coupling. The free electrons' damping isn't calculated, but taken as 0.1 eV. The transitions between bands are smeared by 0.1 eV, and their lifetimes, which would smooth peaks and dips, are left out.", "A reflectance is a flat surface's at normal incidence, and the colour is that of its mirror reflection in daylight. They and ε are means over polarisations. The film is free-standing and has that mean ε, and the sunlight is AM1.5G. The sphere is far smaller than the wavelength, and a value for a range is a mean over photon energy.", "The lowest plasmon is taken as the first energy at which ε₁ rises through zero with an ε₂ under 2, or under 5 if that zero is sharp. The strongest peak of energy loss can lie far higher. Over 8 eV ε₁ often grazes zero, so the plasmon can be many eV wide, and another zero could have counted. Its energy hasn't been tested against measurement."], "structure": {"cell": {"a": 6.921, "c": 4.271}, "sites": [["Y", "3f", 0.4132, 0, 0], ["Ir", "1a", 0, 0, 0], ["Ga", "2d", "1/3", "2/3", 0.5], ["Ga", "3g", 0.766, 0, 0.5]], "relaxed_in": "r²SCAN", "starting_structure": "a guess, made by putting other elements into another crystal's structure, and relaxing or resizing it with learned potentials"}, "values": {"unscreened_plasma_energy_of_free_electrons_eV": 3.11, "least_unscreened_plasma_energy_over_polarisations_eV": 2.97, "polarisation_of_plasmon_and_onset": "none, as they are those of the mean ε", "lowest_plasmon_eV": 14.48, "interband_onset_eV": null, "reflectance_percent": {"450 nm": 52, "550 nm": 53, "633 nm": 49, "650 nm": 48}, "permittivity_at_633_nm": {"ε1": 13, "ε2": 19}, "interband_ε2": {"0.5 eV": 47, "0.75 eV": 25, "1 eV": 23, "1.25 eV": 22, "1.5 eV": 16, "2 eV": 20, "3 eV": 18, "5 eV": 10}, "colour_CIELAB": {"L*": 77, "a*": -2, "b*": 0, "C*": 2}, "sunlight_absorbed_by_an_opaque_piece_percent": 49, "daylight_through_a_10_nm_film_percent": 19, "width_of_hyperbolic_range_eV": 0.0, "absorption_of_a_small_sphere_in_water_um2_per_um3": {"400 to 700 nm": 11, "700 to 1350 nm": 5.4}, "mean_interband_ε2_from_800_to_2500_nm": 25}, "ground_state": {"method": "r²SCAN", "program": "dft", "energy_above_hull_meV_per_atom": 0, "magnetic_order": "none"}, "notes_on_the_results": {"notes": ["The free electrons' plasma energy is 3.11 eV (3.2 across c and 3.0 along c). The mean ε₁ first rises through zero at 0.76 eV, but with an ε₂ of 27 that is too damped to count as a plasmon. The lowest zero that is sharp, or has little loss, is the plasmon at 14.48 eV.", "Up to 8 eV, the mean ε₂ of the transitions between bands has local peaks of 50 at 0.4 eV and 25 at 2.3 eV. It is already over 1 at 0.3 eV, the lowest energy that is looked at, so no onset is given. A clear window, in which it stays under 1 just above the plasmon, is looked for only where the plasmon lies under 5 eV.", "At 633 nm, depending on the polarisation, it reflects 50% across c and 47% along c, a contrast of 3 points.", "The absorption of a small sphere of it in water has no strong, clear peak between 0.5 and 5 eV, but rises to 53 μm² per μm³ by 5 eV. The sphere's plasmon needs ε₁ near −3.5 and a small ε₂.", "From 3.98 eV to 4.56 eV, ε₁ is negative for one polarisation and positive for another, and that is the widest of several such stretches. But to count as hyperbolic it has to be larger in size than ε₂ in both, and no such range is 0.05 eV wide. Within that stretch it comes nearest at 4.14 eV, where ε is −2.9 + 13i across c and 2.2 + 9.8i along c."]}, "run_times": {"this_property": ["r²SCAN single point with independent-particle optics (9 atoms, 490 k-points, 130 bands, k·p interpolation between the k-points): 97 s on 4 vCPUs (AMD EPYC)."]}}